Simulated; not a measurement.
{"series": "Cr adatoms at an A step (with a square microfacet) of metals' close-packed faces", "what_changes": "the substrate's metal", "about": "These values are gathered from the members' own records, and the series may have further members that aren't given here. A pair of members is compared in the methods that have both. The methods disagree on it if two put it in opposite orders, each by more than any stated margin, and it's otherwise too close to tell if one is within that margin. Signs are counted likewise. A percentage is null where the mean size is within the margin. Agreement between methods doesn't show that they're right.", "quantities": [{"quantity": "barrier for hopping along the step's foot, in eV", "methods_and_checks": ["Plane-wave PAW in the DFT code. Sites and paths were searched on a learned potential that was corrected to each member's first method, and were converged in every semilocal one, while any hybrid's values are single points. The steps lie only four to six rows apart, and wider terraces weren't tried. That, the slab's thinness and its k-mesh can each move a small value by a large part of itself. A barrier for hopping is the highest saddle on the lowest route that was found from the adatom's lowest site to a copy of it, less that site's energy. Against 5 measured barriers along steps, r²SCAN+rVV10's median error is 35% (0.27 eV), and against 10 measured Ehrlich–Schwoebel barriers it is 0.15 eV (120% of their mean size), with 0.68 eV the worst. PBEsol's are 39% and 136%, and RPBE's 30% and 98%. Always guessing the median measured value would err by 18% and 0.05 eV (44%), so both miss our marks. It was noticed afterwards that one measured descent probably counts from a trap at the step's brink. Counted so, r²SCAN+rVV10's median error falls to 0.10 eV (85%), which still misses. Real steps have kinks, at which descent can be easier."], "members": [{"member": "Mg(0001)", "note": "Its own record lists a doubt, and the adatom is only metastable on the surface.", "r²SCAN+rVV10": 0.321, "PBEsol": 0.34}, {"member": "Al(111)", "r²SCAN+rVV10": 0.383, "PBEsol": 0.413}, {"member": "Co(0001)", "note": "Its own record lists a doubt.", "r²SCAN+rVV10": 0.201}, {"member": "fcc Co(111)", "note": "Its own record lists a doubt.", "r²SCAN+rVV10": 0.189}, {"member": "Ni(111)", "r²SCAN+rVV10": 0.24}, {"member": "Cu(111)", "r²SCAN+rVV10": 0.195, "PBEsol": 0.237}, {"member": "Zr(0001)", "note": "Its own record lists a doubt.", "PBEsol": 0.489, "r²SCAN+rVV10": 0.279}, {"member": "Ru(0001)", "note": "Its own record lists a doubt.", "PBEsol": 0.71, "r²SCAN+rVV10": 0.495}, {"member": "Rh(111)", "note": "Its own record lists a doubt.", "PBEsol": 0.55, "r²SCAN+rVV10": 0.415}, {"member": "Pd(111)", "note": "Its own record lists a doubt.", "PBEsol": 0.54, "r²SCAN+rVV10": 0.401}, {"member": "Ag(111)", "r²SCAN+rVV10": 0.254, "PBEsol": 0.313}, {"member": "Hf(0001)", "note": "Its own record lists a doubt.", "PBEsol": 0.397, "r²SCAN+rVV10": 0.302}, {"member": "Re(0001)", "note": "Its own record lists a doubt.", "r²SCAN+rVV10": 0.465, "PBEsol": 0.765}, {"member": "Os(0001)", "note": "Its own record lists a doubt.", "r²SCAN+rVV10": 0.642, "PBEsol": 0.9}, {"member": "Ir(111)", "r²SCAN+rVV10": 0.594, "PBEsol": 0.764}, {"member": "Pt(111)", "note": "Its own record lists a doubt.", "PBEsol": 0.735, "r²SCAN+rVV10": 0.579}, {"member": "Au(111)", "r²SCAN+rVV10": 0.436, "PBEsol": 0.519}], "agreement": {"margin": 0.02, "PBEsol against r²SCAN+rVV10": {"on_each_member's_sign": {"agree": 14, "disagree": 0}, "on_each_pair's_order": {"agree": 78, "disagree": 7, "too_close_to_tell": 6}, "mean_difference": 0.137, "mean_absolute_difference_as_percent_of_the_mean_size": 33.2, "mean_absolute_difference_in_changes_between_members_as_percent_of_their_mean_size": 64.8}}}, {"quantity": "Ehrlich–Schwoebel barrier, by a hop, in eV"}, {"quantity": "Ehrlich–Schwoebel barrier, by exchange, in eV"}, {"quantity": "energy at the step's foot, from the terrace, in eV", "methods_and_checks": ["Plane-wave PAW in the DFT code. Sites and paths were searched on a learned potential that was corrected to each member's first method, and were converged in every semilocal one, while any hybrid's values are single points. The steps lie only four to six rows apart, and wider terraces weren't tried. That, the slab's thinness and its k-mesh can each move a small value by a large part of itself. It is negative where the step's foot binds the adatom more strongly than the terrace does. It wasn't checked against measurements."], "members": [{"member": "Mg(0001)", "note": "Its own record lists a doubt, and the adatom is only metastable on the surface.", "r²SCAN+rVV10": -0.736, "PBEsol": -0.779}, {"member": "Al(111)", "r²SCAN+rVV10": -1.003, "PBEsol": -1.033}, {"member": "Ti(0001)", "note": "Its own record lists a doubt, and the adatom is only metastable on the surface.", "PBEsol": -0.479, "r²SCAN+rVV10": -0.429}, {"member": "Co(0001)", "note": "Its own record lists a doubt.", "r²SCAN+rVV10": -0.619}, {"member": "fcc Co(111)", "note": "Its own record lists a doubt.", "r²SCAN+rVV10": -0.594}, {"member": "Ni(111)", "r²SCAN+rVV10": -0.755}, {"member": "Cu(111)", "r²SCAN+rVV10": -0.59, "PBEsol": -0.669}, {"member": "Ru(0001)", "note": "Its own record lists a doubt.", "r²SCAN+rVV10": -0.951}, {"member": "Rh(111)", "note": "Its own record lists a doubt.", "PBEsol": -1.051, "r²SCAN+rVV10": -0.98}, {"member": "Pd(111)", "note": "Its own record lists a doubt.", "PBEsol": -1.036, "r²SCAN+rVV10": -0.874}, {"member": "Ag(111)", "r²SCAN+rVV10": -0.59, "PBEsol": -0.645}, {"member": "Hf(0001)", "note": "Its own record lists a doubt.", "PBEsol": -0.618, "r²SCAN+rVV10": -0.54}, {"member": "Re(0001)", "note": "Its own record lists a doubt.", "r²SCAN+rVV10": -0.893, "PBEsol": -1.014}, {"member": "Os(0001)", "note": "Its own record lists a doubt."}, {"member": "Ir(111)", "r²SCAN+rVV10": -1.198, "PBEsol": -1.276}, {"member": "Pt(111)", "note": "Its own record lists a doubt.", "PBEsol": -1.108, "r²SCAN+rVV10": -0.951}, {"member": "Au(111)", "r²SCAN+rVV10": -0.797, "PBEsol": -0.861}]}, {"quantity": "adsorption energy at the step's foot, in eV", "methods_and_checks": ["Plane-wave PAW in the DFT code. Sites and paths were searched on a learned potential that was corrected to each member's first method, and were converged in every semilocal one, while any hybrid's values are single points. The steps lie only four to six rows apart, and wider terraces weren't tried. That, the slab's thinness and its k-mesh can each move a small value by a large part of itself. An adsorption energy is from the clean slab and the free atom, and is negative where the atom binds. Against 26 measured adsorption energies of metal atoms, nearly all on metals, r²SCAN+rVV10's median error is 26% (0.53 eV; always guessing the measured median gives 15%), and it binds too strongly in 21. That misses our mark of 10%."], "members": [{"member": "Mg(0001)", "note": "Its own record lists a doubt, and the adatom is only metastable on the surface.", "r²SCAN+rVV10": -2.288, "PBEsol": -2.452}, {"member": "Al(111)", "r²SCAN+rVV10": -2.993, "PBEsol": -3.295}, {"member": "Ti(0001)", "note": "Its own record lists a doubt, and the adatom is only metastable on the surface.", "PBEsol": -3.83, "r²SCAN+rVV10": -3.332}, {"member": "Co(0001)", "note": "Its own record lists a doubt.", "r²SCAN+rVV10": -3.337}, {"member": "fcc Co(111)", "note": "Its own record lists a doubt.", "r²SCAN+rVV10": -3.297}, {"member": "Ni(111)", "r²SCAN+rVV10": -3.476}, {"member": "Cu(111)", "r²SCAN+rVV10": -3.007, "PBEsol": -3.242}, {"member": "Zr(0001)", "note": "Its own record lists a doubt.", "PBEsol": -3.776, "r²SCAN+rVV10": -3.299}, {"member": "Ru(0001)", "note": "Its own record lists a doubt.", "PBEsol": -4.607, "r²SCAN+rVV10": -4.039}, {"member": "Rh(111)", "note": "Its own record lists a doubt.", "PBEsol": -4.661, "r²SCAN+rVV10": -4.227}, {"member": "Pd(111)", "note": "Its own record lists a doubt.", "PBEsol": -4.384, "r²SCAN+rVV10": -3.909}, {"member": "Ag(111)", "r²SCAN+rVV10": -2.517, "PBEsol": -2.766}, {"member": "Hf(0001)", "note": "Its own record lists a doubt.", "PBEsol": -3.713, "r²SCAN+rVV10": -3.483}, {"member": "Re(0001)", "note": "Its own record lists a doubt.", "r²SCAN+rVV10": -3.881, "PBEsol": -4.626}, {"member": "Os(0001)", "note": "Its own record lists a doubt.", "r²SCAN+rVV10": -4.449, "PBEsol": -5.005}, {"member": "Ir(111)", "r²SCAN+rVV10": -4.715, "PBEsol": -5.127}, {"member": "Pt(111)", "note": "Its own record lists a doubt.", "PBEsol": -4.886, "r²SCAN+rVV10": -4.536}, {"member": "Au(111)", "r²SCAN+rVV10": -3.293, "PBEsol": -3.517}], "agreement": {"margin": 0.02, "all methods": {"on_each_member's_sign": {"agree": 18, "disagree": 0}, "on_each_pair's_order": {"agree": 135, "disagree": 10, "too_close_to_tell": 8}}, "PBEsol against r²SCAN+rVV10": {"on_each_member's_sign": {"agree": 15, "disagree": 0}, "on_each_pair's_order": {"agree": 98, "disagree": 4, "too_close_to_tell": 3}, "mean_difference": -0.395, "mean_absolute_difference_as_percent_of_the_mean_size": 11.0, "mean_absolute_difference_in_changes_between_members_as_percent_of_their_mean_size": 21.9}}}]}